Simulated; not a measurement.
{"material": "amorphous SiO₂/largely crystalline HfO₂ with an oxide layer of 50% Ga and 50% Lu", "family": "dipole layers between amorphous silica and largely crystalline hafnia", "design": {"dopant": "Ga", "codopant": "Lu", "share": 50}, "added_cations_1e14_per_cm2": {"Ga": 3.63, "Lu": 3.63}, "method": "Learned potentials made this structure. NEP89 quenched the two films, and PET-MAD relaxed them, and then, with every mass set to 25 u, melted the middle of the stack at 5000 K, held it at 3200 K for 4.5 ps, cooled it to 1400 K in 9 ps and then to 100 K, and relaxed it. r²SCAN at 500 eV (PAW, Γ point, dipole correction) then relaxed it for up to 12 steps, towards 0.12 eV/Å. Atoms tagged 0 stayed where the potentials put them, and those tagged 2 moved as one body. The undoped stacks' and crystalline oxides' values were calculated beforehand in the DFT code, with the same PAW files. A threshold shift is the vacuum step of a blank, which is the same stack with a layer of HfO₂, less this stack's.", "check_against_measurements": "This method missed its check: for six elements, differences between mean shifts were 0.32 V off, where 0.25 was allowed and predicting no change gives 0.44. That supports a large change's direction, and not its size. The other quantities are unchecked. No measured shift was compared for Ga. No measured shift was compared for Lu.", "limits": "There is no silicon channel, gate metal or fixed charge, and the layer was put at the interface by hand. The potentials have no explicit long-range electrostatics. PET-MAD's energies favour large dipoles more than r²SCAN's do, so it probably exaggerates differences between layers. The slab's free faces can set its gap. The melt's height is fixed by an assumed volume for each oxide, which the added thickness mostly repeats.", "note": "This is one small glass. Its step scatters from glass to glass by 0.6 to 1.2 V, depending on the layer, so only the mean of many is a prediction. A state's shares are as the DFT code divides it among the atoms, and another division would give other shares.", "zero_of_the_shifts": "The blank only adds HfO₂ to HfO₂, which should shift nothing, yet its vacuum step lies 0.26 ± 0.05 V from that of the stack with no layer, for an unknown cause. So the zero of these shifts is unsure by about that much, and those from the blank were mostly more negative than the measured ones.", "threshold_shift_of_all_cells_V": {"mean": 0.022, "standard_error": 0.071, "cells": 127, "mean_from_the_stack_with_no_layer": 0.288}, "r2SCAN": {"vacuum_step_hafnia_less_silica_eV": -2.51, "slab_gap_eV": 3.487, "highest_filled_state_shares": {"Si": 0.04, "O": 0.93, "Hf": 0.0, "Lu": 0.02, "Ga": 0.0}, "lowest_empty_state_shares": {"Si": 0.0, "O": 0.41, "Hf": 0.57, "Lu": 0.01, "Ga": 0.01}, "threshold_shift_V": 1.889, "largest_force_left_eV_per_angstrom": 0.029, "dopants": {"Ga": {"effective_coordination_number": 4.33, "oxygen_bond_angstrom": 1.86, "share_of_its_oxygens_on_Si": 0.47, "share_of_its_oxygens_on_Hf": 0.65}, "Lu": {"effective_coordination_number": 5.56, "oxygen_bond_angstrom": 2.248, "share_of_its_oxygens_on_Si": 0.6, "share_of_its_oxygens_on_Hf": 0.75}}, "Si_O_Si_bridges": 37, "oxygens_on_one_Si": 22, "O_O_bonds": 0}, "structure_from_the_learned_potentials": {"cell_angstrom": [10.5, 10.5, 29.0], "elements": "Si O O Si Si O O O O Si O O O Si O Si O Si O O O O Si O Si Si Si Si O O Si O O O Si Si Si Si O O O O Si O O O Si O O O O O O O O Si O O O O O O O O O Si O Si O Si O Si O O O Hf O O Hf O Hf Hf Hf O O Hf Hf O Hf O O O Hf O Hf O O O O O Hf Hf O O Hf O Hf O O O O O O Hf Hf O O Hf O O O O O Hf O Hf O O O Hf O Hf O O O Hf Hf O O Hf O O O O Lu O Ga Ga Lu O O O O O O Lu Ga Ga Lu O O O O O", "tags": "01111010111010101101110001110011001101001000010100111111110111100010000121221121212121122221121111212221221111211112212212112222221221121211212111111111111111111111", "positions_angstrom": [[6.169, 8.598, 8.53], [0.061, 8.265, 13.909], [9.696, 3.256, 9.563], [9.581, 1.053, 11.79], [9.015, 5.144, 13.334], [3.147, 6.063, 6.771], [3.225, 5.833, 11.098], [7.966, 6.501, 6.028], [5.48, 8.039, 9.912], [1.102, 5.607, 14.984], [1.919, 6.596, 14.012], [3.481, 0.656, 8.191], [9.185, 4.852, 11.765], [1.668, 5.991, 7.461], [5.258, 7.588, 15.774], [1.436, 3.488, 6.162], [2.644, 1.131, 14.039], [2.018, 0.958, 15.461], [7.749, 8.847, 8.722], [9.133, 9.18, 16.726], [5.028, 1.32, 10.191], [1.067, 7.144, 11.558], [9.06, 3.06, 6.508], [9.16, 4.525, 7.152], [2.323, 1.757, 8.378], [10.167, 3.851, 10.975], [4.35, 4.977, 11.881], [1.771, 6.103, 10.509], [2.502, 4.258, 5.149], [5.231, 5.897, 5.371], [8.638, 7.732, 9.512], [8.179, 0.71, 12.659], [0.892, 1.212, 8.9], [1.892, 6.64, 8.941], [6.23, 7.037, 10.981], [7.721, 0.642, 14.238], [6.396, 6.218, 6.515], [3.951, 7.552, 16.765], [6.425, 4.864, 7.452], [9.197, 1.808, 7.541], [6.435, 7.732, 12.442], [5.918, 7.503, 7.371], [6.14, 3.351, 6.875], [2.119, 2.193, 6.826], [5.834, 2.175, 7.945], [2.981, 2.846, 9.395], [3.899, 4.96, 5.798], [5.687, 5.521, 11.139], [10.445, 3.09, 5.567], [4.702, 3.563, 6.126], [7.744, 4.272, 13.903], [2.66, 1.151, 11.283], [1.001, 4.684, 10.657], [10.215, 2.545, 11.98], [10.42, 4.84, 14.14], [3.726, 2.178, 10.716], [4.182, 3.38, 11.678], [9.168, 0.853, 10.22], [7.493, 2.953, 5.993], [4.521, 5.318, 13.425], [7.662, 6.722, 10.323], [9.444, 8.461, 10.674], [0.785, 10.44, 15.597], [9.209, 6.753, 8.359], [0.376, 6.528, 6.541], [5.028, 0.92, 8.609], [0.127, 0.005, 12.388], [9.854, 1.72, 9.024], [5.696, 10.062, 8.109], [9.309, 6.097, 6.911], [1.32, 4.409, 7.522], [1.413, 7.782, 13.013], [7.422, 10.07, 22.033], [9.567, 6.456, 19.115], [2.168, 2.335, 23.799], [5.672, 3.706, 22.324], [8.802, 1.526, 15.081], [7.292, 8.296, 18.35], [3.924, 6.29, 23.426], [2.377, 8.86, 20.143], [2.172, 3.705, 22.326], [0.407, 8.543, 15.952], [9.171, 8.956, 22.326], [4.175, 8.576, 18.129], [5.674, 5.145, 23.85], [7.528, 2.286, 19.672], [0.286, 2.428, 19.644], [7.42, 7.544, 21.842], [0.424, 6.292, 23.426], [0.419, 7.544, 21.842], [9.172, 7.586, 23.799], [2.232, 4.796, 15.746], [7.276, 3.234, 15.547], [5.674, 10.395, 23.849], [2.519, 9.927, 18.338], [9.346, 0.99, 20.183], [9.23, 8.691, 20.226], [9.079, 3.52, 20.141], [2.169, 7.585, 23.801], [8.449, 6.62, 13.542], [2.171, 8.956, 22.328], [7.424, 6.291, 23.426], [3.916, 7.544, 21.843], [5.628, 3.148, 20.05], [0.422, 1.042, 23.424], [0.422, 10.069, 22.036], [0.614, 7.538, 19.774], [5.605, 8.62, 20.266], [3.71, 3.159, 17.864], [0.65, 9.0, 18.229], [0.418, 2.293, 21.84], [6.086, 10.016, 16.895], [2.461, 8.969, 12.926], [9.213, 5.46, 17.383], [7.435, 6.92, 19.766], [9.172, 10.394, 23.85], [3.915, 2.293, 21.84], [3.683, 2.253, 19.749], [0.424, 4.82, 22.037], [2.172, 10.394, 23.85], [3.103, 0.504, 16.595], [5.669, 2.336, 23.795], [5.574, 6.047, 19.858], [3.929, 7.185, 19.756], [2.175, 5.143, 23.851], [3.922, 1.042, 23.424], [9.169, 2.336, 23.795], [3.922, 4.82, 22.036], [5.67, 7.586, 23.798], [9.172, 3.707, 22.324], [9.89, 1.328, 17.932], [7.423, 1.043, 23.422], [3.921, 10.069, 22.036], [7.222, 0.363, 19.148], [2.129, 3.399, 20.259], [5.671, 8.957, 22.325], [7.263, 8.464, 16.26], [7.417, 2.296, 21.839], [4.432, 0.554, 18.856], [9.064, 10.069, 18.761], [9.173, 5.145, 23.85], [1.924, 1.09, 19.249], [7.423, 4.822, 22.034], [2.128, 6.319, 19.7], [6.197, 6.127, 14.211], [6.683, 2.6, 17.6], [10.025, 2.098, 16.324], [2.057, 3.763, 17.187], [5.502, 4.626, 18.04], [6.377, 1.482, 14.787], [7.975, 6.591, 16.223], [7.52, 5.249, 18.518], [7.625, 9.538, 14.495], [9.029, 3.699, 16.426], [2.488, 8.195, 16.395], [5.102, 1.293, 16.71], [5.811, 9.69, 18.78], [1.978, 0.185, 12.59], [8.642, 8.493, 12.588], [3.988, 6.2, 17.678], [0.24, 6.432, 16.188], [5.909, 4.568, 15.906], [1.33, 2.343, 16.046], [0.504, 3.92, 18.139]]}, "structure_after_r2SCAN": {"cell_angstrom": [10.5, 10.5, 29.0], "elements": "Si O O Si Si O O O O Si O O O Si O Si O Si O O O O Si O Si Si Si Si O O Si O O O Si Si Si Si O O O O Si O O O Si O O O O O O O O Si O O O O O O O O O Si O Si O Si O Si O O O Hf O O Hf O Hf Hf Hf O O Hf Hf O Hf O O O Hf O Hf O O O O O Hf Hf O O Hf O Hf O O O O O O Hf Hf O O Hf O O O O O Hf O Hf O O O Hf O Hf O O O Hf Hf O O Hf O O O O Lu O Ga Ga Lu O O O O O O Lu Ga Ga Lu O O O O O", "tags": "01111010111010101101110001110011001101001000010100111111110111100010000121221121212121122221121111212221221111211112212212112222221221121211212111111111111111111111", "positions_angstrom": [[6.169, 8.598, 8.53], [0.225, 8.221, 13.85], [9.743, 3.263, 9.544], [9.678, 1.038, 11.756], [9.231, 5.134, 13.278], [3.147, 6.063, 6.771], [3.352, 5.872, 11.057], [7.966, 6.501, 6.028], [5.556, 8.031, 9.939], [1.366, 5.553, 14.916], [2.148, 6.649, 14.023], [3.481, 0.656, 8.191], [9.359, 4.882, 11.698], [1.668, 5.991, 7.461], [5.541, 7.48, 15.719], [1.436, 3.488, 6.162], [2.872, 1.0, 13.944], [2.32, 0.846, 15.394], [7.749, 8.847, 8.722], [9.42, 9.089, 16.647], [5.034, 1.289, 10.193], [1.111, 7.007, 11.581], [9.06, 3.06, 6.508], [9.16, 4.525, 7.152], [2.323, 1.757, 8.378], [10.301, 3.824, 10.933], [4.5, 4.99, 11.785], [1.868, 6.049, 10.486], [2.502, 4.258, 5.149], [5.231, 5.897, 5.371], [8.78, 7.846, 9.468], [8.274, 0.703, 12.597], [0.892, 1.212, 8.9], [1.892, 6.64, 8.941], [6.311, 7.098, 11.045], [7.952, 0.546, 14.185], [6.396, 6.218, 6.515], [4.243, 7.441, 16.713], [6.425, 4.864, 7.452], [9.197, 1.808, 7.541], [6.434, 7.691, 12.546], [5.918, 7.503, 7.371], [6.14, 3.351, 6.875], [2.119, 2.193, 6.826], [5.834, 2.175, 7.945], [3.035, 2.869, 9.334], [3.899, 4.96, 5.798], [5.847, 5.545, 11.042], [10.445, 3.09, 5.567], [4.702, 3.563, 6.126], [8.018, 4.194, 13.853], [2.63, 1.26, 11.241], [1.175, 4.59, 10.623], [10.31, 2.531, 11.95], [10.666, 4.864, 14.04], [3.758, 2.209, 10.666], [4.294, 3.408, 11.582], [9.184, 0.854, 10.214], [7.493, 2.953, 5.993], [4.698, 5.27, 13.342], [7.884, 7.043, 10.612], [9.741, 8.596, 10.481], [1.088, 10.336, 15.606], [9.209, 6.753, 8.359], [0.376, 6.528, 6.541], [5.028, 0.92, 8.609], [0.222, -0.0, 12.375], [9.854, 1.72, 9.024], [5.696, 10.062, 8.109], [9.309, 6.097, 6.911], [1.32, 4.409, 7.522], [1.561, 7.742, 12.95], [7.758, 9.907, 21.953], [9.898, 6.329, 19.048], [2.505, 2.172, 23.719], [6.009, 3.543, 22.244], [9.073, 1.406, 15.003], [7.603, 8.17, 18.266], [4.26, 6.127, 23.346], [2.711, 8.736, 20.053], [2.508, 3.542, 22.246], [0.653, 8.436, 15.865], [9.508, 8.793, 22.246], [4.522, 8.451, 18.062], [6.011, 4.981, 23.77], [7.866, 2.151, 19.568], [0.622, 2.296, 19.545], [7.757, 7.381, 21.762], [0.76, 6.128, 23.346], [0.756, 7.38, 21.762], [9.508, 7.423, 23.719], [2.496, 4.683, 15.612], [7.584, 3.144, 15.481], [6.01, 10.232, 23.769], [2.832, 9.78, 18.22], [9.714, 0.828, 20.116], [9.535, 8.537, 20.158], [9.416, 3.376, 20.072], [2.505, 7.422, 23.721], [8.601, 6.587, 13.497], [2.508, 8.792, 22.248], [7.76, 6.128, 23.345], [4.253, 7.38, 21.763], [5.954, 3.005, 19.969], [0.758, 0.879, 23.344], [0.758, 9.906, 21.956], [0.94, 7.414, 19.691], [5.937, 8.496, 20.193], [4.024, 3.044, 17.784], [0.925, 8.898, 18.179], [0.754, 2.13, 21.76], [6.42, 9.912, 16.832], [2.586, 8.927, 12.73], [9.532, 5.329, 17.324], [7.775, 6.803, 19.677], [9.508, 10.231, 23.77], [4.252, 2.13, 21.76], [4.0, 2.111, 19.652], [0.76, 4.657, 21.956], [2.509, 10.23, 23.77], [3.437, 0.396, 16.495], [6.006, 2.173, 23.715], [5.9, 5.929, 19.775], [4.258, 7.062, 19.681], [2.511, 4.98, 23.771], [4.259, 0.879, 23.344], [9.506, 2.173, 23.715], [4.259, 4.656, 21.956], [6.006, 7.423, 23.718], [9.509, 3.544, 22.244], [10.088, 1.27, 17.86], [7.759, 0.88, 23.342], [4.258, 9.906, 21.956], [7.54, 0.231, 19.12], [2.454, 3.246, 20.187], [6.008, 8.794, 22.245], [7.571, 8.346, 16.163], [7.754, 2.132, 21.759], [4.737, 0.407, 18.79], [9.393, 9.939, 18.696], [9.51, 4.982, 23.77], [2.233, 0.975, 19.093], [7.759, 4.659, 21.954], [2.456, 6.203, 19.637], [6.379, 6.028, 14.155], [7.006, 2.488, 17.533], [10.32, 1.968, 16.227], [2.374, 3.673, 17.083], [5.82, 4.498, 17.989], [6.637, 1.403, 14.754], [8.303, 6.483, 16.191], [7.846, 5.114, 18.454], [7.889, 9.443, 14.409], [9.36, 3.598, 16.314], [2.78, 8.133, 16.407], [5.422, 1.192, 16.639], [6.14, 9.569, 18.703], [2.081, 0.152, 12.495], [8.789, 8.386, 12.398], [4.283, 6.076, 17.601], [0.552, 6.335, 16.17], [6.19, 4.446, 15.854], [1.634, 2.229, 15.988], [0.833, 3.809, 18.063]]}, "run_times": ["melt and quench of 2 cells with the learned potential PET-MAD, 64 runs (164 atoms): 2,019 to 6,539 s each on 4 vCPUs (AMD EPYC, Intel Xeon).", "r²SCAN relaxation, 128 runs (164 atoms): 152 to 1,283 s each on 16 vCPUs (AMD EPYC, Intel Xeon).", "HSE06 single point, 3 runs (164 atoms): 629 to 732 s each on 16 vCPUs (AMD EPYC)."]}